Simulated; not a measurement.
{"formula": "Ba2Pt8Ge", "space_group": "Amm2", "property": "relaxed structure and formation energy", "method": {"name": "r²SCAN", "program": "our DFT code", "known_error": "On alloys and other crystals with few anions or none in our tests, it missed measured formation enthalpies by 0.05 eV per atom and volumes by 1.5% on average. Its competing phases and elements may have used any of our builds. Put on one zero, their energies agreed within 0.13 meV per atom in nine of ten, but about one magnetic run in fifty ended in another state."}, "notes": ["A learned potential took the relaxation's first steps, and DFT finished it. No distortion of lower symmetry was looked for, except any that an order of spins or orbitals brings, so the crystal may be unstable against one.", "The values with spin–orbit coupling rest on a further run, with no atom moved. All the others leave it out. In our tests on six compounds, our DFT code and VASP differed by 0.01 eV per atom on average in the coupling's effect on the formation energy.", "The hull is built from a list of measured and predicted phases of these elements, in the same method. Most of those were relaxed by a learned potential and then loosely by DFT, which in a few left the potential's cell as it was.", "In our tests the cohesive energies of 22 transition metals missed by 0.4 eV per atom on average, and a compound carries its elements' errors in proportion.", "The states at the Fermi level are averaged over about 0.1 eV.", "A label such as Pt1 counts that element's sites, in the structure's order.", "The formation energy is relative to bcc Ba, fcc Pt and diamond Ge.", "Our list of phases has no other structure of this formula, so none was compared."], "structure": {"cell": {"a": 4.236, "b": 18.328, "c": 5.621}, "sites": [["Ba", "4d", 0, 0.1219, 0], ["Pt", "2a", 0, 0, 0.4955], ["Pt", "2b", 0.5, 0, 0.1563], ["Pt", "4d", 0, 0.2014, 0.4984], ["Pt", "4e", 0.5, 0.1128, 0.497], ["Pt", "4e", 0.5, 0.2495, 0.7473], ["Ge", "2b", 0.5, 0, 0.729]], "relaxed_in": "r²SCAN", "before_relaxation": {"source": "a guess, made by putting other elements into another crystal's structure, and relaxing or resizing it with learned potentials", "space_group": "Amm2", "cell": {"a": 4.259, "b": 18.364, "c": 5.585}, "sites": [["Ba", "4d", 0, 0.1209, 0], ["Pt", "2a", 0, 0, 0.4956], ["Pt", "2b", 0.5, 0, 0.1581], ["Pt", "4d", 0, 0.2024, 0.4978], ["Pt", "4e", 0.5, 0.1139, 0.4953], ["Pt", "4e", 0.5, 0.2492, 0.7491], ["Ge", "2b", 0.5, 0, 0.7248]]}}, "values": {"formation_energy_eV_per_atom": -0.67, "energy_above_hull_meV_per_atom": 0, "cohesive_energy_eV_per_atom": 5.52, "band_gap_eV": 0.0, "states_at_fermi_level_per_eV_per_atom": 0.45, "unenhanced_sommerfeld_coefficient_mJ_per_K2_per_mol_of_atoms": 1.06, "density_g_per_cm3": 14.52, "volume_Å3_per_atom": 19.84, "magnetic_order": "none", "formation_energy_with_spin_orbit_eV_per_atom": -0.628, "band_gap_with_spin_orbit_eV": 0.0, "states_at_fermi_level_with_spin_orbit_per_eV_per_atom": 0.48, "dimensions_of_bonding": 3, "is_polar": true, "nearest_neighbours_Å": {"Pt–Ge": 2.4, "Pt–Pt": 2.67, "Ba–Pt": 3.16}, "neighbours": {"Ba": "15 Pt at 3.16 to 3.61 Å and 2 Ge at 3.44 Å", "Pt1": "2 Ge at 2.49 Å (116° apart), 6 Pt (2 at 2.85 and 4 at 2.96 Å) and 4 Ba (2 at 3.57 and 2 at 3.61 Å)", "Pt2": "1 Ge at 2.40 Å, 4 Pt (2 at 2.82 and 2 at 2.85 Å) and 4 Ba at 3.20 Å", "Pt3": "6 Pt (2 at 2.67, 2 at 2.69 and 2 at 2.70 Å) and 3 Ba (1 at 3.16, 1 at 3.17 and 1 at 3.24 Å)", "Pt4": "1 Ge at 2.44 Å, 7 Pt at 2.67 to 2.96 Å and 4 Ba (2 at 3.51 and 2 at 3.54 Å)", "Pt5": "8 Pt at 2.69 to 2.89 Å and 4 Ba at 3.46 Å [icosahedron]", "Ge": "5 Pt (1 at 2.40, 2 at 2.44 and 2 at 2.49 Å) and 4 Ba at 3.44 Å [1 more Pt at 3.22 Å]"}, "lowest_mixture_of_other_formulas": [{"formula": "BaPt5", "space_group": "P6/mmm", "share_of_atoms": 0.545, "formation_energy_eV_per_atom": -0.566, "structure_is_from": "the Materials Project"}, {"formula": "BaPt3Ge", "space_group": "P4mm", "share_of_atoms": 0.455, "formation_energy_eV_per_atom": -0.77, "structure_is_from": "our own calculations"}], "energy_above_that_mixture_meV_per_atom": -11}, "notes_on_the_results": {"notes": ["The relaxed crystal is itself among the listed phases, one built by analogy with a form of La₂Pt₈Ge.", "No lower state came from starting with parallel or opposed spins."]}, "run_times": {"relaxation_and_ground_state": ["The learned potential PET-MAD, first guess at the structure, which DFT may not use (11 atoms): 13 s on 4 vCPUs (AMD EPYC).", "Our DFT code, r²SCAN single point, 8 runs (11 atoms): from 12 s (48 k-points, spin-polarised) to 53 s (432 k-points) on 4 vCPUs (AMD EPYC), summing to 4.6 min.", "Our DFT code, r²SCAN single point, 4 runs (spin-polarised, light settings): from 17 s (11 atoms, 168 k-points) to 68 s (22 atoms, 120 k-points) on 16 vCPUs, summing to 2.1 min.", "Our DFT code, r²SCAN relaxation (11 atoms, 192 k-points, 5 steps): 22 s on 16 vCPUs (AMD EPYC).", "Our DFT code, r²SCAN single point with band energies (11 atoms, 240 k-points, bands at 183 k-points): 27 s on 16 vCPUs (AMD EPYC).", "Our DFT code, r²SCAN single point with density of states (11 atoms, 105 k-points, 840-point k-mesh for the density of states): 21 s on 16 vCPUs (AMD EPYC).", "Our DFT code, r²SCAN+SOC single point with density of states (11 atoms, 105 k-points, 840-point k-mesh for the density of states): 58 s on 16 vCPUs (AMD EPYC).", "Together these used 88 vCPU-minutes."]}}